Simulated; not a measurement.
{"step": "Ti(N(CH3)2)(NH2)* → Ti(NH2)* + N(CH3)2*", "face": "TiN(100)", "about": "Part of a network of reactions for the thermal atomic layer deposition of TiN on itself. The slab was cut from the crystal at rev-vdW-DF2's lattice (a = 4.230 Å), and is 6.4 Å thick, with its lowest 50% of atoms held and N and Ti outermost. In rev-vdW-DF2 it had the lowest surface energy of 6 endings with the film's own formula, of 6 low-index faces that aren't polar, each in its smallest cell. In rev-vdW-DF2's tests of this slab with Cl, CO and an adatom, a finer k-mesh than the energies' moved an energy of adsorption by up to 0.03 eV (1.4%), a wider cell (where the site was the same) by 0.010 eV (0.5%), and more held layers by 0.12 eV (6.2%), where the percentages are of those energies' mean size. Its low work function can bring the program's warning of density in the vacuum, but 7.5 Å more vacuum moved the energies of NH₃, NH₂ and Br by under 0.001 eV (0.1% of their binding). Vibrations are taken on a rigid slab, so by the reduced mass the stretch of a bond to one of its N, other than H's, can be a quarter or more too low.", "method": "Plane-wave PAW DFT in our DFT code. rev-vdW-DF2 made the structures and vibrations, from starts that learned potentials proposed, and r²SCAN+rVV10, optB88-vdW and RPBE are single points on those structures. optB88-vdW is close kin to rev-vdW-DF2, so their agreement shows little, and RPBE has no dispersion, so it binds large fragments too weakly. A star marks what is adsorbed. Each fragment is alone in its cell on a clean face, where a film that grows is crowded and rough. Energies are electronic, with no zero-point energy unless they say so. The slab is Ti48N48, with its lowest 48 atoms held, in a cell of 1.07 nm² by 25 Å, with a dipole correction. Its k-mesh is 2×2 shifted for structures and 3×3 for energies, which are extrapolated from a Gaussian smearing of 0.2 eV. Each energy had a search for lower electronic states. rev-vdW-DF2's also tested for a magnet, and the other methods have spin only where it found one. Wavenumbers are with the slab held still, so by the reduced mass the stretch of a bond to one of its atoms is too low, by up to about half where that atom is much the lighter. Reactants and products are each at their lowest found, and apart, from runs that aren't among those timed here. Atoms count as bonded within 1.22 times the sum of their covalent radii plus 0.1 Å, and hollows of different stacking aren't told apart.", "search": "The learned potential PET-MAD began 18 scans and 40 guesses with the bonds half made, and refined the lowest, which it also tried at 24 other places. Another learned potential climbed from 32 copies of the lowest tops. DFT tried 1 of the lowest paths, and a lower one may exist. Moves between sites and conformers are taken to be faster than the step. One calculator jumped between all these structures, which is the likely cause of any warning on its trajectory's energy.", "known_errors": ["Against 15 barriers of small molecules on Ru, Rh, Ir and NiAl, derived from measurements (three are those of functionals that match molecular beams, one of them RPBE), the mean absolute error was 0.41 eV (46% of the mean size) in rev-vdW-DF2, 0.50 (55%) in r²SCAN+rVV10, 0.35 (39%) in optB88-vdW and 0.16 (18%) in RPBE. On average rev-vdW-DF2 put the 7 from the gas 0.56 eV (77%) too low, the 5 splittings on the surface 0.29 eV (31%) too low and the 3 recombinations 0.28 eV (22%) too high. In rev-vdW-DF2, 29 differences between them of over 0.2 eV (0.87 on average) were 58% off, and 86% had the right sign. So rev-vdW-DF2 missed our pass mark (0.2 eV and 25%, with differences under 50% off and 85% right in sign). RPBE met it. Trends between faces are barely tested. No measured case had a halogen, a precursor or a large ligand, or was on Mo or a silicide.", "In all 26 whole reactions that were checked against tabulated enthalpies (of metal halides, carbonyls and RuO₄), all four methods put the way from the gaseous precursor to the film too far uphill, by a mean 1.6 to 1.9 eV a molecule (47% to 57% of the mean size). Their spread doesn't show this error, and how it's shared among the steps is unknown.", "A random 162 steps were searched again on PET-MAD alone, about three times as hard and from another seed. In rev-vdW-DF2 its top was over 0.1 eV lower (about 14% of a typical barrier) in 24, and that much higher in 11. Only 10 of the lower ones were converged saddles that lead to the products, and those were at most 0.5 eV lower.", "As a test of the program alone, VASP made r²SCAN+rVV10 single points on the same structures for 1099 steps of smaller fragments without spin. Its barriers differed from our DFT code's by a mean 0.004 eV (0.6% of their mean size), and by at most 0.03."], "outcome": "The top is a saddle that was converged on DFT's forces, with a negative curvature along its mode. DFT relaxations from its two sides gave the structures before and after it. Those could stop at 0.05 eV/Å, so either may be a shelf and no true minimum.", "top_above_the_reactants_eV": {"rev-vdW-DF2": 2.0, "r²SCAN+rVV10": 2.14, "optB88-vdW": 1.99, "RPBE": 1.98, "range": "0.16 eV, 8% of their mean size (0.15 eV without RPBE)"}, "reaction_energy_eV": {"rev-vdW-DF2": 1.75, "r²SCAN+rVV10": 1.68, "optB88-vdW": 1.72, "RPBE": 1.53, "range": "0.22 eV, 13% of their mean size (0.07 eV without RPBE)", "signs": "agree"}, "rates": {"about": "By transition-state theory, at kT/h over the highest in free energy of the top and the two sides, with no tunnelling, diffusion or count of equivalent paths. Where two fragments meet, a constant is per site, and is to be multiplied by both coverages. The adsorbate's atoms vibrate harmonically on a rigid slab, with imaginary modes and those under 50 cm⁻¹ raised to that, which understates the entropy of what is loosely bound.", "°C": [200, 300, 400], "forward": {"rev-vdW-DF2_zero_point_change_to_the_top_eV": -0.04, "rev-vdW-DF2_prefactor_over_the_top_at_300_°C_per_s": "3.8e+12", "log10_rate_constant_per_s": {"rev-vdW-DF2": [-8.3, -4.7, -2.1], "r²SCAN+rVV10": [-9.8, -5.9, -3.1], "optB88-vdW": [-8.2, -4.6, -2.0], "RPBE": [-8.1, -4.4, -1.9], "range": [1.7, 1.5, 1.2], "range_without_RPBE": [1.6, 1.3, 1.1]}}, "backward": {"rev-vdW-DF2_zero_point_change_to_the_top_eV": 0.0, "rev-vdW-DF2_prefactor_over_the_top_at_300_°C_per_s": "6.1e+11", "log10_rate_constant_per_s": {"rev-vdW-DF2": [9.1, 9.6, 9.9], "r²SCAN+rVV10": [6.9, 7.8, 8.4], "optB88-vdW": [8.9, 9.4, 9.7], "RPBE": [7.1, 7.9, 8.5], "range": [2.2, 1.8, 1.5], "range_without_RPBE": [2.2, 1.8, 1.5]}}}, "in_rev-vdW-DF2": {"apart": {"Ti(N(CH3)2)(NH2)*": "Ti to 1 N and 4 Ti; N to 1 Ti (×2)", "Ti(NH2)*": "Ti to 1 N and 4 Ti; N to 1 Ti", "N(CH3)2*": "N to 1 Ti"}, "along_the_path": {"before": {"eV_against_the_top_on_the_structures_mesh": -2.02, "parting_Ti1–N6_Å": 2.06, "bonded": "Ti to 1 N and 4 Ti; N to 1 Ti (×2)"}, "top": {"eV_against_the_top_on_the_structures_mesh": 0.0, "parting_Ti1–N6_Å": 3.61, "bonded": "Ti to 1 N and 4 Ti; N to 1 Ti (×2)"}, "after": {"eV_against_the_top_on_the_structures_mesh": -0.24, "parting_Ti1–N6_Å": 4.74, "bonded": "Ti to 1 N and 4 Ti; N to 1 Ti (×2)"}}, "at_the_top": {"bonds_to_the_slab_Å": {"Ti1–N(s)": [1.88], "Ti1–Ti(s)": [2.88, 2.91, 2.93, 2.99], "N6–Ti(s)": [2.23], "N11–Ti(s)": [2.22]}, "own_bonds_Å": {"C2–N6": 1.46, "N6–C7": 1.46, "Ti1–N11": 2.0}, "bader_charge_e": -0.3, "bader_charges_e": {"Ti1": 0.96, "C2": 0.32, "N6": -1.1, "C7": 0.33, "N11": -1.29}, "work_function_eV": {"clean": 3.17, "with_it": 3.04}, "d_band_centre_of_the_bonded_atoms_when_clean_eV": 0.79, "largest_move_of_a_slab_atom_Å": 0.18, "wavenumbers_cm-1": "16i 83 114 122 123 133 193 240 269 294 295 315 331 445 473 523 557 567 896 1013 1067 1103 1116 1168 1360 1381 1409 1427 1429 1434 1439 2789 2814 2827 2849 2934 2956 3323 3416", "structure_Å": "Ti1 0.00 0.00 1.88; C2 3.11 -1.63 2.80; H3 2.44 -2.31 2.23; H4 2.53 -1.27 3.68; H5 3.95 -2.23 3.21; N6 3.57 -0.54 1.96; C7 4.31 0.39 2.81; H8 5.21 -0.09 3.26; H9 4.63 1.27 2.24; H10 3.68 0.75 3.66; N11 -1.95 -0.32 2.19; H12 -2.23 -1.22 2.59; H13 -2.51 0.43 2.62; Ti(s) -0.44 2.23 -0.07; Ti(s) 2.17 0.46 -0.04; Ti(s) -2.18 -0.34 -0.02; Ti(s) 0.38 -2.07 -0.09; N(s) -0.01 0.08 0.00; Ti(s) 4.49 -1.13 0.02"}}, "run_times": ["a search for a fragment's poses with the learned potential PET-MAD (109 atoms): 1,007 s on 16 vCPUs (Intel Xeon).", "a search for a step's saddles with the learned potential PET-MAD (109 atoms): 1,504 s on 16 vCPUs (AMD EPYC).", "rev-vdW-DF2 search for a saddle and its ends in our DFT code, with the learned potential PET-MAD choosing the steps (109 atoms): 1,335 s on 16 vCPUs (Intel Xeon).", "rev-vdW-DF2 relaxation of a slab in our DFT code (96 atoms): 72 s on 16 vCPUs (Intel Xeon).", "rev-vdW-DF2 single point on a slab in our DFT code, with a search for lower electronic states, 3 runs (96 to 109 atoms): 53 to 339 s each on 16 vCPUs (AMD EPYC, Intel Xeon).", "r²SCAN+rVV10 single point on a slab in our DFT code, with a search for lower electronic states, 2 runs (96 to 109 atoms): 141 to 152 s each on 16 vCPUs (AMD EPYC).", "optB88-vdW single point on a slab in our DFT code, with a search for lower electronic states, 2 runs (96 to 109 atoms): 52 to 53 s each on 16 vCPUs (AMD EPYC).", "RPBE single point on a slab in our DFT code, with a search for lower electronic states, 2 runs (96 to 109 atoms): 78 to 125 s each on 16 vCPUs (AMD EPYC, Intel Xeon).", "searches for saddles and their ends with a learned potential, and not DFT (109 atoms): 26 s on one shared H100.", "rev-vdW-DF2 force constants of an adsorbate by finite differences in our DFT code, 3 runs (109 atoms): 354 to 1,338 s each on 16 vCPUs (AMD EPYC, Intel Xeon)."]}